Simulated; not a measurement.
{"material": "amorphous Al₀.₉Zn₀.₁O₁.₄₅ on 4H-SiC", "family": "amorphous insulators on GaN and silicon carbide", "design": {"channel": "4H-SiC", "host": "Al", "guest": "Zn", "share": 0.1, "nitrogen": 0}, "what": "band alignment of amorphous Al₀.₉Zn₀.₁O₁.₄₅ on 4H-SiC(0001)", "method": "The line-up is the mean of 10 stacks in r²SCAN, and the insulator's edges are the median of 6 vibrating cells in dielectric-dependent PBE0. All were quenched with the learned potential PET-MAD. The channel's edges are HSE06's, with spin–orbit coupling. The code is our DFT code, but for the channel's lattice and spin–orbit shift and the permittivity, which are VASP's. The interfaces are abrupt, with no interlayer. A stack has a gap if r²SCAN gives it over 0.3 eV at its one k-point. The others are averaged in, and the barriers are unsound if they are the majority. VASP is version 6.6.1, in our patched build r9 for the channel, and our patched build r10 for the permittivity. Stacks and cells of the glass are tested by their structures, with limits of our own, and those that fail are left out of the means. A stack fails if no chain of bonds leads through its insulator, if it holds a molecule of N₂, or if it partly crystallised. A cell of the glass fails for either of the last two reasons, and also counts as partly crystallised if neighbouring cations' bond-order vectors q₆ overlap by over 0.5 on average. One with a bond between two anions is also run in r²SCAN on 2×2×2 k-points, and fails unless it has a gap of at least 0.5 eV there. Any that fail several tests are counted under only one. The method's own check against measurements was made without these tests. PET-MAD gives forces in two ways, as the gradient of its energy and by a quicker direct prediction, which needn't agree with it. The glass alone was quenched with the gradient. The stacks, and the glasses in the method's own check against measurements, were quenched with the direct forces. On average, the middles of the stacks' films are 88% as dense as the glass. The optical permittivity is from r²SCAN in VASP.", "check_against_measurements": {"summary": "Barriers for holes were compared with 18 photoemission values from three groups, mostly of simple oxides on GaN. A change of insulator within one group's values was 0.63 eV off, against 1.03 eV for predicting no change, but among the metal oxides alone it was hardly better than predicting no change. Barriers for electrons failed the same check (1.6 eV off, no better than no change), and oxynitrides, the interface's own dipole and the other properties are unchecked.", "properties": {"barrier for holes": {"bar": "missed, with an error in a change of 0.63 eV, where 0.5 was allowed and predicting no change gives 1.03", "least_change_taken_as_resolved": "0.65 eV"}}, "failed": {"barrier for electrons": "an error in a change of 1.63 eV, against a bar of 0.50 and 1.60 for predicting no change"}}, "known_limit": "Against 12 measured cases on GaN and SiC, ten of this method's conduction edges were within about 0.8 eV, as often high as low. MgO's was about 3 eV too low, and that of an oxide of Al and Ti 1.5 eV too high. So a change in the barrier for electrons between insulators was no better than predicting none.", "caveats": ["By our own rule, a cell is partly crystallised if its cations' strongest Bragg peak is over half a perfect crystal's. Glassy ones have 0.15 to 0.4 of it, and some lie between.", "The hybrid's gaps of these glasses can miss those of real films by about 2 eV either way. Silica's is 9.9 eV against a measured 8.9 (Afanas'ev and Stesmans, 2000), and MgO's barriers on GaN are 2.3 eV for holes and 0.1 for electrons, against a measured 1.2 and 2.8 (Supardan and colleagues, 2019)."], "against_photoemission": "This very pair wasn't compared. In the check's Al₂O₃ on 4H-SiC, the insulator's conduction edge over the channel's valence edge is 0.82 eV below one group's measured value, and the barrier for holes is 0.71 eV above one group's measured value. This design may miss by another amount.", "percent_of_stacks_with_a_gap": 100.0, "channel_gap_ev": 3.137, "values": {"electron_barrier_ev": 0.499, "hole_barrier_ev": 3.18, "insulator_gap_ev": 6.816, "density_g_cm3": 3.27, "optical_permittivity": 2.81}, "standard_errors_of_sampling": {"electron_barrier_ev": 0.132, "hole_barrier_ev": 0.139, "insulator_gap_ev": 0.092, "density_g_cm3": 0.028, "optical_permittivity": 0.016}, "tests_of_the_structures": {"stacks": {"calculated": 10, "passed": 10}, "cells_of_the_glass": {"calculated": 6, "passed": 6}}, "definitions": "The barrier for holes is the channel's valence edge less the insulator's, and that for electrons is the insulator's conduction edge less the channel's. By our own rule, the glass's valence edge passes over one filled level for every 20 anions, which in oxides usually puts it 0.2 to 0.7 eV under the highest, and with nitrogen can put it further. Its conduction edge passes over up to as many empty levels that are spread over fewer than ten atoms.", "run_times": ["r²SCAN and HSE06 on the channel's crystal in our DFT code (8 atoms): 8 s on 16 vCPUs (Intel Xeon).", "melt and quench of the insulator on the channel with PET-MAD, 10 runs (300 atoms): 976 to 2,185 s each on 16 vCPUs (AMD EPYC).", "r²SCAN relaxation of the stack in our DFT code, 10 runs (396 atoms): 149 to 284 s each on 16 vCPUs (AMD EPYC, Intel Xeon).", "melt, quench and vibrations of the glass with PET-MAD, on its energy's gradient, 6 runs (125 atoms): 4,056 to 4,345 s each on 4 vCPUs (AMD EPYC).", "r²SCAN relaxation of the glass in our DFT code, 6 runs (125 atoms): 143 to 353 s each on 16 vCPUs (AMD EPYC, Intel Xeon).", "levels of the glass in our DFT code, once with HSE06 and twice with dielectric-dependent PBE0, 6 runs (125 atoms): 136 to 232 s each on 16 vCPUs (AMD EPYC, Intel Xeon)."]}